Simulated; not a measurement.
{"formula": "YRh4Zn3", "space_group": "P4/mmm", "property": "Bader charges", "method": {"name": "r²SCAN, with Bader's analysis of the density", "program": "our DFT code", "known_error": "In our tests on over 100 crystals, our DFT code's and VASP's mean charges of an element differed by 0.01 e in the median, and by about 0.3 e at most, in perchlorates, where our DFT code's match a calculation with all the electrons."}, "notes": ["Sites are numbered by element in the order of the structure's list, and are given only where an element's atoms differ by 0.05 e or more.", "A Bader charge is not an oxidation state: in a salt it's usually smaller, and in an alloy it also counts how the atoms share the space.", "Our own script averages the atoms' charges, and gives any maximum of the density on a bond between two like atoms of a non-metal or metalloid to those atoms.", "Electrons between the atoms, as in an electride, count as an atom's unless the density has a maximum there."], "structure": {"cell": {"a": 4.35, "c": 6.271}, "sites": [["Y", "1a", 0, 0, 0], ["Rh", "4i", 0, 0.5, 0.2727], ["Zn", "1b", 0, 0, 0.5], ["Zn", "1c", 0.5, 0.5, 0], ["Zn", "1d", 0.5, 0.5, 0.5]], "relaxed_in": "r²SCAN", "starting_structure": "a calculated one from the Alexandria database"}, "values": {"mean_charges_e": {"Y": 1.61, "Rh": -0.67, "Zn": 0.35}, "charges_of_unlike_sites_e": {"Zn1": 0.41, "Zn2": 0.21, "Zn3": 0.43}, "mean_basin_volumes_Å3": {"Y": 12.6, "Rh": 17.8, "Zn": 11.6}}, "ground_state": {"method": "r²SCAN", "program": "our DFT code", "energy_above_hull_meV_per_atom": 26, "magnetic_order": "none"}, "run_times": {"this_property": ["Our DFT code, r²SCAN single point with Bader charges (8 atoms, 720 k-points): 20 s on 4 vCPUs (Intel Xeon)."]}}